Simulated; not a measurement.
{"formula": "CsNaTlAs", "space_group": "Imm2", "property": "refractive index and optical absorption", "method": {"name": "r²SCAN with spin–orbit coupling, by independent particles, with the shift that would give HSE06's gap without the coupling, and without excitons, local fields or phonons", "program": "dft", "known_error": "In our tests it missed 15 measured gaps of compounds of Tl, Pb or Bi by 0.4 eV on average, mostly too low, and eight refractive indices were 4% too high."}, "notes": ["Each transition is smeared by 0.1 eV, which limits how well an onset is placed."], "caution": "Some of these results are doubtful; see the notes after them.", "structure": {"cell": {"a": 4.477, "b": 5.533, "c": 11.784}, "sites": [["Cs", "2a", 0, 0, 0], ["Na", "2a", 0, 0, 0.3352], ["Tl", "2a", 0, 0, 0.6202], ["As", "2b", 0, 0.5, 0.2629]], "relaxed_in": "r²SCAN+rVV10", "starting_structure": "a calculated one from the Alexandria database"}, "values": {"refractive_index_at_long_wavelengths": 3.17, "electronic_permittivity": 10.0, "refractive_index_at_589_nm": 2.89, "refractive_index_at_589_nm_by_polarisation": {"along a": 3.6, "along b": 2.61, "along c": 2.41}, "birefringence_at_long_wavelengths": 1.179, "birefringence_at_589_nm": 1.19, "abbe_number": null, "onset_of_direct_absorption_at_1_per_μm_eV": 0.59, "onset_above_band_gap_eV": 0.14, "onset_of_direct_absorption_at_10_per_μm_eV": 1.47, "direct_absorption_at_589_nm_per_μm": 28, "efficiency_of_an_ideal_solar_cell_0.5_μm_thick_by_direct_absorption_percent": 11.2}, "ground_state": {"method": "r²SCAN+rVV10", "program": "dft", "energy_above_hull_meV_per_atom": 89, "magnetic_order": "none"}, "notes_on_the_results": {"notes": ["Every transition is moved up by 0.10 eV, which without the coupling would make the least direct gap 0.58 eV, as in HSE06. The coupling narrows r²SCAN's least direct gap by 0.01 eV, to 0.46 eV, which the shift makes 0.57 eV. It narrows r²SCAN's band gap by 0.01 eV, and the same change turns the 0.45 eV in HSE06 into 0.45 eV.", "Some polarisation reaches 1 per μm at 0.57 eV, and at 1.07 eV all of them do, a spread of 0.51 eV. By axis, it is first reached at 0.65 eV along a, 1.07 eV along b and 0.57 eV along c.", "Up to 8 eV, the mean ε₂, smoothed by 0.1 eV, has peaks of 8.2 at 1.8 eV, 8.5 at 4.2 eV and 3.0 at 6.9 eV.", "Light of 589 nm lies above the direct gap, so the index there is the real part of a complex one, which we haven't tested and which can change fast with the wavelength. The mean index doesn't rise from 656 nm to 486, where it is 3.11 and 2.55, so it has no Abbe number.", "Sunlight (AM1.5G) offers 66.8 mA/cm² above the band gap of 0.45 eV, of which a film 500 nm thick on a mirror, with no reflection at its front, absorbs 62.5 by direct transitions. With only the radiative loss of a perfect absorber with that gap, a film's efficiency would be 11.2%.", "Without the coupling, by the same functional and shift, absorption would reach 1 per μm at 0.63 eV, which is 0.18 eV above its band gap of 0.45 eV; the spread between polarisations would be 0.56 eV; at 589 nm the absorption would be 23 per μm and the index 2.89; a film's efficiency would be 11.3%.", "The coupling could be strong enough here to have inverted the bands, which this crystal's symmetry wouldn't show. If it has, this isn't an ordinary insulator's spectrum.", "The onsets share the error of HSE06's gap. In our tests on 27 semiconductors to which it gave under 1 eV, HSE06 missed the measured gap by 0.2 eV on average.", "The remaining notes are on the crystal's structure and ground state.", "In r²SCAN+rVV10, a gap as narrow as this crystal's is often half the real one, or less."]}, "run_times": {"this_property": ["r²SCAN single point, 2 runs (4 atoms): 8 s (75 k-points) and 19 s (320 k-points) on 4 vCPUs (Intel Xeon).", "r²SCAN single point with band energies, 3 runs (4 atoms, 147 k-points): from 11 s (bands at 17 k-points) to 29 s (bands at 35 k-points) on 4 vCPUs (Intel Xeon), summing to 69 s.", "HSE06 single point with band energies, 2 runs (4 atoms, 135 k-points): 21 s (bands at 4 k-points) and 24 s (bands at 6 k-points) on 16 vCPUs (Intel Xeon).", "r²SCAN+SOC single point with band energies (4 atoms, 120 k-points, with a search for the band edges over many further k-points): 8 s on 16 vCPUs (Intel Xeon).", "r²SCAN+SOC ground state and band symmetries (4 atoms, 6×6×6 k-mesh): 21 s on 16 vCPUs (Intel Xeon).", "r²SCAN+SOC single point with independent-particle optics (4 atoms, 384 k-points, 10,368-point k-mesh for the optics, 98 bands): 7.5 min on 16 vCPUs (Intel Xeon).", "r²SCAN single point with independent-particle optics (4 atoms, 384 k-points, 10,368-point k-mesh for the optics, 49 bands): 2.6 min on 16 vCPUs (Intel Xeon).", "r²SCAN single point with independent-particle optics (4 atoms, 240 k-points, 120-point k-mesh for the optics, 49 bands, k·p interpolation between the k-points): 38 s on 4 vCPUs (Intel Xeon).", "Together these used 3.2 vCPU-hours."]}}